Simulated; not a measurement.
{"formula": "C11H9N3O2S", "space_group": "P2_1", "property": "refractive index and optical absorption", "method": {"name": "r²SCAN+rVV10 by independent particles, moved to HSE06's gap, without excitons, local fields, phonons or spin–orbit coupling", "program": "dft", "known_error": "In our tests on three crystals of molecules or rare-gas atoms the refractive index was 6 to 9% too high, partly because their relaxed cells are denser than the measured ones."}, "notes": ["Local fields, which are strong in a molecule or a molecular ion, would lower the index most along its bonds, and can halve the birefringence, though they hardly changed a carbonate's.", "The onsets rest on HSE06's gap, which is too narrow in such crystals, and leave out excitons, which lower a real edge and so take back much of that error, or reverse it. In our two tests, that gap lay 0.3 and 0.4 eV above the measured edge of absorption.", "Coordinates of k are in the reciprocal axes of the conventional cell."], "caution": "The crystal's structure or ground state is in some doubt; see the notes after the results.", "values": {"refractive_index_at_long_wavelengths": 1.95, "electronic_permittivity": 3.87, "refractive_index_at_589_nm": 1.84, "refractive_index_at_589_nm_by_polarisation": {"at 33° from c": 1.35, "along b": 1.79, "at 30° from a": 2.37}, "birefringence_at_long_wavelengths": 0.623, "birefringence_at_589_nm": 1.02, "abbe_number": null, "onset_of_direct_absorption_at_1_per_μm_eV": 1.89, "onset_above_band_gap_eV": 0.18, "onset_of_direct_absorption_at_10_per_μm_eV": 2.06, "direct_absorption_at_589_nm_per_μm": 8.4, "efficiency_of_an_ideal_solar_cell_0.5_μm_thick_by_direct_absorption_percent": 10.8}, "structure": {"cell": {"a": 5.911, "b": 5.554, "c": 16.856, "beta": 92.42}, "sites": [["C", "2a", 0.0208, 0, 0.2025], ["C", "2a", 0.0945, 0.832, 0.1447], ["C", "2a", 0.1404, 0.4842, 0.0549], ["C", "2a", 0.2134, 1.0103, 0.4315], ["C", "2a", 0.2671, 0.8532, 0.3709], ["C", "2a", 0.2947, 0.8385, 0.1054], ["C", "2a", 0.3202, 0.6399, 0.0541], ["C", "2a", 0.3598, 0.2018, 0.4467], ["C", "2a", 0.4042, 0.5773, 0.6603], ["C", "2a", 0.4526, 0.7369, 0.5985], ["C", "2a", 0.4548, 0.8789, 0.3249], ["H", "2a", 0.0652, 0.9813, 0.4657], ["H", "2a", 0.1288, 0.1559, 0.2152], ["H", "2a", 0.1146, 0.3191, 0.0219], ["H", "2a", 0.1171, 0.7647, 0.6925], ["H", "2a", 0.327, 0.3262, 0.4945], ["H", "2a", 0.342, 0.8892, 0.5873], ["H", "2a", 0.419, 0.98, 0.1151], ["H", "2a", 0.4662, 0.6115, 0.0186], ["H", "2a", 0.4884, 0.7519, 0.2784], ["O", "2a", 0.0503, 0.1277, 0.6053], ["O", "2a", 0.1615, 0.5105, 0.3008], ["N", "2a", 0.1168, 0.6511, 0.3541], ["N", "2a", 0.1629, 0.461, 0.7607], ["N", "2a", 0.2192, 0.6202, 0.705], ["S", "2a", 0.0614, 0.0783, 0.8819]], "relaxed_in": "r²SCAN+rVV10", "starting_structure": "a measured one from the Crystallography Open Database"}, "ground_state": {"method": "r²SCAN+rVV10", "program": "dft", "energy_above_hull_meV_per_atom": 389, "magnetic_order": "none"}, "notes_on_the_results": {"notes": ["Every transition is moved up by 0.72 eV, which makes the least direct gap 1.89 eV, as in HSE06. The band gap in HSE06 is 1.71 eV, and without phonons nothing is absorbed between the two.", "The transition across r²SCAN+rVV10's least direct gap, at the zone-boundary point k = (0.5, 0, −0.5), is weak: its Kane energy 2|p|²/m is 0.07 eV, as a mean over polarisations. The first transition at that point whose mean Kane energy is 1 eV or more lies 1.34 eV higher.", "The polarisations' onsets lie close together: their spread, from where one reaches 1 per μm to where all do, is 0.03 eV.", "Up to 9 eV, the mean ε₂, smoothed by 0.1 eV, has 8 peaks, of which the lowest in energy and the most prominent are 1.1 at 2.0 eV, 9.5 at 3.4 eV, 4.1 at 5.0 eV and 2.7 at 6.7 eV.", "Light of 589 nm lies above the direct gap, so the index there is the real part of a complex one, which we haven't tested and which can change fast with the wavelength. The mean index doesn't rise from 656 nm to 486, where it is 2.30 and 2.14, so it has no Abbe number.", "The mean indices, the absorption, its onsets and the efficiency are from n and k averaged over the three principal polarisations, whose permittivities are the eigenvalues of the complex tensor. The electronic permittivity is the mean of those eigenvalues in the static limit, and so needn't be the mean index squared. At 589 nm the three polarisations have indices of 1.37, 1.79 and 2.36, and coefficients 4πk/λ of 12, 9.9 and 3.2 per μm. The principal polarisations aren't all linear here, so their indices differ from those of linear ones, which give the birefringence. Where the polarisations differ much, a real film or powder can be far from their mean, depending on its grains' size and orientation.", "Sunlight (AM1.5G) offers 22.1 mA/cm² above the band gap of 1.71 eV, of which a film 500 nm thick on a mirror, with no reflection at its front, absorbs 8.5 by direct transitions. With only the radiative loss of a perfect absorber with that gap, a film's efficiency would be 10.8%.", "The remaining notes are on the crystal's structure and ground state.", "In our tests on crystals of molecules, so narrow a gap in r²SCAN+rVV10 was typically 25 to 40% narrower than HSE06's, which may itself be too narrow."]}, "run_times": {"this_property": ["HSE06 single point with band energies (52 atoms, 36 k-points, bands at 5 k-points): 43 s on 32 vCPUs (Intel Xeon).", "r²SCAN+rVV10 single point with independent-particle optics (52 atoms, 32 k-points, 16-point k-mesh for the optics, 217 bands, k·p interpolation between the k-points): 62 s on 16 vCPUs (Intel Xeon).", "r²SCAN+rVV10 single point with independent-particle optics (52 atoms, 32 k-points, 1 k-point for the optics, 63 empty bands): 52 s on 16 vCPUs (Intel Xeon).", "Together these used 53 vCPU-minutes."]}}